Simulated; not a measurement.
{"formula": "Al2Te2Se", "space_group": "Imm2", "property": "shifts of the vibrations at Γ with pressure", "method": {"name": "harmonic modes at Γ, from force constants by displacements in r²SCAN+rVV10, in cells with 2% less and more volume, with the shape and atoms relaxed", "program": "The DFT code, with our own scripts for the modes and their slopes", "known_error": "In our tests on 14 insulators without moments, half of 62 measured slopes, all under 10 cm⁻¹ per GPa, were met within 0.4, and nine in ten within 1.1."}, "notes": ["A Grüneisen parameter is −d ln ν/d ln V, and a slope is that times the frequency over the bulk modulus, both at zero pressure and 0 K.", "In our tests, two codes' Grüneisen parameters differed by up to 0.15 for lines above 170 cm⁻¹, and mostly by up to 0.4 for those from 90 to 150, and none under 90 was compared. For a line near 90 cm⁻¹ that pressure softens fast, they were −5.9 and −4.4.", "Polar modes are taken at their transverse frequencies.", "The values leave out spin–orbit coupling.", "The remaining notes are on the crystal's structure and ground state.", "The gap in r²SCAN+rVV10 is typically 20 to 30% too narrow, by our tests."], "structure": {"cell": {"a": 4.132, "b": 12.202, "c": 5.91}, "sites": [["Al", "4d", 0, 0.1529, 0], ["Te", "4d", 0, 0.3427, 0.2169], ["Se", "2a", 0, 0, 0.2362]], "relaxed_in": "r²SCAN+rVV10", "starting_structure": "a calculated one, made by putting other elements into a structure from the Materials Project or the Crystallography Open Database and relaxing it with the learned potential PET-OMat"}, "values": {"highest_mode_slope_cm-1_per_GPa": 5.6, "highest_mode_gruneisen_parameter": 0.4, "least_gruneisen_parameter_of_modes_from_50_cm-1": -0.1, "modes": [{"frequency_cm-1": 56, "symmetry": "B1", "allowed_in": "Raman and infrared", "gruneisen_parameter": 0.5, "slope_cm-1_per_GPa": 0.9, "kinetic_energy_and_motion": "Se 80%, Te 18%"}, {"frequency_cm-1": 76, "symmetry": "A2", "allowed_in": "Raman", "gruneisen_parameter": -0.1, "slope_cm-1_per_GPa": -0.4, "kinetic_energy_and_motion": "Te 82%, Al 18%"}, {"frequency_cm-1": 92, "symmetry": "B2", "allowed_in": "Raman and infrared", "gruneisen_parameter": 0.3, "slope_cm-1_per_GPa": 1.1, "kinetic_energy_and_motion": "Te 73%, Se 17%"}, {"frequency_cm-1": 106, "symmetry": "A1", "allowed_in": "Raman and infrared", "gruneisen_parameter": 1.1, "slope_cm-1_per_GPa": 4.1, "kinetic_energy_and_motion": "Te 95%"}, {"frequency_cm-1": 131, "symmetry": "A1", "allowed_in": "Raman and infrared", "gruneisen_parameter": 0.8, "slope_cm-1_per_GPa": 3.6, "kinetic_energy_and_motion": "Se 66%, Te 23%"}, {"frequency_cm-1": 171, "symmetry": "B2", "allowed_in": "Raman and infrared", "gruneisen_parameter": 0.34, "slope_cm-1_per_GPa": 2.0, "kinetic_energy_and_motion": "Te 52%, Se 42%"}, {"frequency_cm-1": 256, "symmetry": "A2", "allowed_in": "Raman", "gruneisen_parameter": 0.72, "slope_cm-1_per_GPa": 6.4, "kinetic_energy_and_motion": "Al 82%, Te 18%; turns Al₂Se groups"}, {"frequency_cm-1": 267, "symmetry": "B1", "allowed_in": "Raman and infrared", "gruneisen_parameter": 0.61, "slope_cm-1_per_GPa": 5.6, "kinetic_energy_and_motion": "Al 83%, Te 17%; stretches Al–Te"}, {"frequency_cm-1": 291, "symmetry": "A1", "allowed_in": "Raman and infrared", "gruneisen_parameter": 0.79, "slope_cm-1_per_GPa": 8.0, "kinetic_energy_and_motion": "Al 84%, Te 16%; bends Al₂Se groups"}, {"frequency_cm-1": 314, "symmetry": "B2", "allowed_in": "Raman and infrared", "gruneisen_parameter": 0.55, "slope_cm-1_per_GPa": 6.0, "kinetic_energy_and_motion": "Al 91%; turns Al₂Se groups"}, {"frequency_cm-1": 379, "symmetry": "B2", "allowed_in": "Raman and infrared", "gruneisen_parameter": 0.43, "slope_cm-1_per_GPa": 5.7, "kinetic_energy_and_motion": "Al 80%, Se 19%; stretches Al–Se antisymmetrically"}, {"frequency_cm-1": 398, "symmetry": "A1", "allowed_in": "Raman and infrared", "gruneisen_parameter": 0.4, "slope_cm-1_per_GPa": 5.6, "kinetic_energy_and_motion": "Al 86%; stretches Al–Se symmetrically"}], "bulk_modulus_GPa": 29, "percent_change_of_axes_for_1_percent_of_volume": {"a": 0.24, "b": 0.22, "c": 0.55}}, "ground_state": {"method": "r²SCAN+rVV10", "program": "dft", "energy_above_hull_meV_per_atom": 22, "magnetic_order": "none"}, "notes_on_the_results": {"notes": ["A separate calculation of its harmonic spectrum, by frozen waves, found no imaginary mode at its own wavevectors."]}, "run_times": {"this_property": ["r²SCAN+rVV10 relaxation in a fixed cell, 4 runs (5 atoms, 243 k-points): from 21 s to 40 s (both of those: 4 steps) on 4 vCPUs, summing to 2.1 min.", "r²SCAN+rVV10 relaxation in a fixed cell, 2 runs (5 atoms, 243 k-points): 9 s (1 step) and 10 s (3 steps) on 16 vCPUs (AMD EPYC).", "r²SCAN+rVV10 finite-difference Γ-point phonons with their ground state, 3 runs (5 atoms, 120 k-points): 15 to 37 s each on 16 vCPUs, summing to 86 s.", "Together these used 37 vCPU-minutes."]}}